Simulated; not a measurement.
{"formula": "KCuZrTe2Se", "space_group": "Cmcm", "property": "band gap", "method": {"name": "HSE06, without phonons or spin–orbit coupling, but for the values that name the coupling", "program": "dft", "known_error": "In our tests on nine compounds of Cu with an early transition metal, HSE06 was usually too wide, by 0.3 eV on average, and in two such oxides of Ag it was within 0.25."}, "notes": ["The change that spin–orbit coupling makes to the gap is from HSE06 made self-consistent with it.", "The remaining notes are on the crystal's structure and ground state.", "r²SCAN+rVV10 puts Cu's and Ag's filled d levels too high, so such a compound's gap is typically 0.6 to 1.1 eV too narrow, and can close."], "caution": "Some of these results are doubtful; see the notes after them.", "structure": {"cell": {"a": 4.044, "b": 15.187, "c": 10.437}, "sites": [["K", "4c", 0, 0.2671, 0.25], ["Cu", "4c", 0, 0.5322, 0.25], ["Zr", "4a", 0, 0, 0], ["Te", "8f", 0, 0.3667, 0.552], ["Se", "4c", 0, 0.9415, 0.25]], "relaxed_in": "r²SCAN+rVV10", "starting_structure": "a calculated one from the Open Quantum Materials Database"}, "values": {"band_gap_eV": 0.34, "gap_type": "direct", "valence_top_at": "Γ", "conduction_bottom_at": "Γ", "least_direct_gap_eV": 0.34, "band_gap_with_spin_orbit_eV": 0.21, "least_direct_gap_with_spin_orbit_eV": 0.21}, "ground_state": {"method": "r²SCAN+rVV10", "program": "dft", "energy_above_hull_meV_per_atom": 5, "band_gap_eV": 0.0, "band_gap_with_spin_orbit_eV": 0.0, "magnetic_order": "none"}, "notes_on_the_results": {"notes": ["In so narrow a gap the coupling may have inverted the bands, which this calculation doesn't check."]}, "run_times": {"this_property": ["HSE06 single point with band energies, 8 runs (12 atoms): from 22 s (12 k-points, bands at 4 k-points) to 95 s (81 k-points, bands at 6 k-points) on 16 vCPUs (Intel Xeon), summing to 7.5 min.", "HSE06 single point, 3 runs (12 atoms): from 15 s (12 k-points) to 92 s (81 k-points) on 16 vCPUs (Intel Xeon), summing to 2.4 min.", "HSE06+SOC single point with band energies, 3 runs (12 atoms, 48 k-points): from 10 min (bands at 1 k-point) to 12 min (bands at 4 k-points) on 16 vCPUs (Intel Xeon), summing to 33 min.", "Together these used 11 vCPU-hours."]}}